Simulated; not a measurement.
{"formula": "ScCo3C", "space_group": "Pm-3m", "property": "electric field gradients and quadrupole couplings", "method": {"name": "r²SCAN", "program": "dft", "known_error": "In our tests on 74 crystals, none a known magnet or with a U, 83 quadrupole couplings lay typically 10% from the measured ones, but small ones can be far off, and in four salts with nearly degenerate d orbitals Fe's Mössbauer splittings were mostly 1.6 to 3 times too large."}, "notes": ["The gradients are for atoms at rest. Vzz is the tensor's principal value of largest size. A coupling is the size of eQVzz/h, for the isotope's tabulated quadrupole moment Q (Stone, IAEA, INDC(NDS)-0833, 2021).", "The gradients are those of the magnetic state, whose order, uneven filling of the orbitals or slight distortion can give a site a gradient or an asymmetry that the structure's symmetry forbids. Where it makes a site's atoms differ, the largest is given. An NQR line leaves out the hyperfine field of that order, which would split it.", "The remaining notes are on the crystal's structure and ground state.", "r²SCAN puts the magnetic metals Cr, Fe and Co too low in energy beside many of their compounds, so one that has been made can seem unstable, most of all where that element is among its competing phases.", "r²SCAN can give a metal moments that are too large, or that the real one lacks, and can choose the wrong order."], "structure": {"cell": {"a": 3.832}, "sites": [["Sc", "1a", 0, 0, 0], ["Co", "3c", 0, 0.5, 0.5], ["C", "1b", 0.5, 0.5, 0.5]], "relaxed_in": "r²SCAN", "starting_structure": "a calculated one from the Materials Project"}, "values": {"sites": {"Sc": {"Vzz_1e21_V_per_m2": 0.0}, "Co": {"Vzz_1e21_V_per_m2": -3.65, "asymmetry": 0.0, "Vzz_axis": "along ⟨100⟩ (towards a neighbouring C)", "isotope": "59Co", "quadrupole_coupling_size_MHz": 37.0, "highest_NQR_line_MHz": 7.94}, "C": {"Vzz_1e21_V_per_m2": 0.0}}}, "ground_state": {"method": "r²SCAN", "program": "dft", "energy_above_hull_meV_per_atom": 84, "magnetic_order": "ferromagnetic"}, "notes_on_the_results": {"notes": ["Among the atoms of Co, Vzz lies along 3 different directions.", "By Löwdin's projections, Co's d orbitals hold 7.82 electrons, and dxy + dx²−y² − (dxz + dyz)/2 − dz² is +0.29, with z along the axis of Vzz. These counts move charge from anions to cations, so they compare only between sites with like neighbours, and to about 0.03 electron. A positive imbalance makes Vzz more positive, but uneven p orbitals, which aren't counted, often outweigh it."]}, "run_times": {"this_property": ["r²SCAN single point with electric field gradients, 2 runs (5 atoms, spin-polarised): 29 s (3,456 k-points) and 45 s (6,750 k-points) on 4 vCPUs (AMD EPYC).", "r²SCAN single point (5 atoms, 2,048 k-points, spin-polarised): 18 s on 4 vCPUs (AMD EPYC).", "Together these used 6.1 vCPU-minutes."]}}